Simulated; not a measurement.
{"formula": "LaScNi4Ga2", "space_group": "P-6m2", "property": "electric field gradients and quadrupole couplings", "method": {"name": "r²SCAN", "program": "our DFT code", "known_error": "In our tests on 74 crystals, 83 quadrupole couplings of various elements lay typically 10% from the measured ones, and within 25% four times in five, though small ones can be far off."}, "notes": ["The gradients are for atoms at rest. Vzz is the tensor's principal value of largest size. A coupling is the size of eQVzz/h, for the isotope's tabulated quadrupole moment Q (Stone, IAEA, INDC(NDS)-0833, 2021). A site's number counts its element's sites in the structure's order."], "caution": "Some of these results are doubtful; see the notes after them.", "values": {"sites": {"La": {"Vzz_1e21_V_per_m2": -15.3, "asymmetry": 0.0, "isotope": "139La", "quadrupole_coupling_size_MHz": 76.2, "highest_NQR_line_MHz": 16.3}, "Sc": {"Vzz_1e21_V_per_m2": -2.04, "asymmetry": 0.0, "isotope": "45Sc", "quadrupole_coupling_size_MHz": 10.8, "highest_NQR_line_MHz": 2.32}, "Ni1": {"Vzz_1e21_V_per_m2": 0.01}, "Ni2": {"Vzz_1e21_V_per_m2": 5.11, "asymmetry": 0.0, "isotope": "61Ni", "quadrupole_coupling_size_MHz": 20.0, "highest_NQR_line_MHz": 10.0}, "Ga": {"Vzz_1e21_V_per_m2": 11.6, "asymmetry": 0.0, "Vzz_axis": "along c", "isotope": "69Ga", "quadrupole_coupling_size_MHz": 47.8, "highest_NQR_line_MHz": 23.9}}}, "structure": {"cell": {"a": 4.117, "c": 8.799}, "sites": [["La", "1a", 0, 0, 0], ["Sc", "1d", "1/3", "2/3", 0.5], ["Ni", "2g", 0, 0, 0.3379], ["Ni", "2h", "1/3", "2/3", 0.214], ["Ga", "2i", "2/3", "1/3", 0.278]], "relaxed_in": "r²SCAN", "starting_structure": "a calculated one from the Open Quantum Materials Database"}, "ground_state": {"method": "r²SCAN", "program": "our DFT code", "energy_above_hull_meV_per_atom": 42, "magnetic_order": "none"}, "notes_on_the_results": {"notes": ["By Löwdin's projections, Ga's p orbital along the axis of Vzz holds 0.78 electrons, and the two across it 0.96 each on average. These counts move charge from anions to cations, so they compare only between sites with like neighbours, and to about 0.03 electron. In our tests an imbalance of under 0.2 electron followed the gradient poorly.", "The gradient at Ni1 and Ni2 is less sure than the known error says. In our repeats of gradients over 0.3 × 10²¹ V/m² that passed our other checks, our DFT code's and VASP's sizes differed by over a quarter at 17 of 48 sites of Ni and 12 of 44 of Ir, against 4% of all others.", "At La, Sc, Ni1 and Ni2, a coarser mesh of k-points may change the gradient by up to a quarter, or by 0.04 × 10²¹ V/m² where it is small.", "At Ni1 the asymmetry comes out as 0.00, and 61Ni's coupling and highest NQR line as 0.044 and 0.022 MHz. Only Vzz is given as a value, and it shows only that the gradient is near zero, since in a metal so small a one may be mostly the k-mesh's noise."]}, "run_times": {"this_property": ["Our DFT code, r²SCAN single point with electric field gradients (8 atoms, 4,000 k-points): 31 s on 16 vCPUs (AMD EPYC).", "Our DFT code, r²SCAN single point with electric field gradients (8 atoms, 2,048 k-points): 52 s on 4 vCPUs (AMD EPYC).", "Our DFT code, r²SCAN single point (8 atoms, 864 k-points): 34 s on 4 vCPUs (AMD EPYC).", "Together these used 14 vCPU-minutes."]}}